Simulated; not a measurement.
{"formula": "Sr2MgS3", "space_group": "Pnma", "property": "dielectric response", "method": {"name": "r²SCAN perturbation theory, at 0 K", "program": "dft", "known_error": "In our tests against measurements, in r²SCAN, electronic permittivities of main-group and closed-shell compounds were typically 4% too high (65 crystals), and static ones under 20 were 4% off (85, mostly measured at room temperature)."}, "notes": ["The indices and the reflectance, at normal incidence, hold well below the gap and above the vibrations, and the polarisability is by Clausius and Mossotti's relation. A single permittivity is a mean over directions, and the single index and the reflectance follow from the mean electronic permittivity. The principal indices are listed lowest first, and the birefringence is their spread.", "Tensors have x along a and y in the plane of a and b, and a Born tensor is that of the atom at its site's listed position, with a row for each direction of the field. An element's sites are numbered in the structure's order.", "The listed frequencies are harmonic, at Γ and transverse, with each degenerate set given once. Stability away from Γ wasn't calculated.", "The remaining notes are on the crystal's structure and ground state.", "The gap in r²SCAN is typically 20 to 30% too narrow, by our tests."], "values": {"static_permittivity": 11.2, "electronic_permittivity": 4.38, "ionic_permittivity": 6.8, "refractive_index": 2.09, "principal_refractive_indices": [2.079, 2.098, 2.103], "birefringence": 0.023, "reflectance_below_the_gap": 0.125, "electronic_polarisability_Å3_per_formula_unit": 18.7, "static_permittivity_tensor": [[11.2, 0, 0], [0, 9.88, 0], [0, 0, 12.5]], "electronic_permittivity_tensor": [[4.4, 0, 0], [0, 4.32, 0], [0, 0, 4.42]], "born_charges_e": [{"site": "Sr1", "mean": 2.41, "tensor": [[2.39, 0, -0.17], [0, 2.59, 0], [-0.21, 0, 2.26]]}, {"site": "Sr2", "mean": 2.45, "tensor": [[2.58, 0, -0.02], [0, 2.2, 0], [-0.12, 0, 2.58]]}, {"site": "Mg", "mean": 1.87, "tensor": [[1.83, 0, 0.03], [0, 1.91, 0], [0.03, 0, 1.88]]}, {"site": "S1", "mean": -2.22, "tensor": [[-2.14, 0, -0.13], [0, -2.51, 0], [-0.18, 0, -2.02]]}, {"site": "S2", "mean": -2.28, "tensor": [[-2.28, 0, 0.03], [0, -2.14, 0], [-0.02, 0, -2.42]]}, {"site": "S3", "mean": -2.23, "tensor": [[-2.37, 0, 0.06], [0, -2.05, 0], [0, 0, -2.28]]}], "infrared_active_frequencies_cm-1": [66, 78, 90, 97, 103, 106, 130, 133, 135, 143, 153, 156, 167, 173, 178, 183, 201, 211, 252, 253, 281, 292, 322, 333, 337, 364, 365], "permittivity_that_each_adds": [0.07, 0.0, 0.0, 0.1, 0.06, 0.76, 0.47, 0.13, 0.8, 0.4, 0.29, 0.05, 0.0, 0.38, 0.62, 1.11, 0.33, 0.27, 0.07, 0.02, 0.0, 0.01, 0.01, 0.24, 0.34, 0.0, 0.25], "other_optical_frequencies_cm-1": [35, 51, 55, 75, 82, 82, 83, 85, 91, 100, 101, 104, 116, 133, 138, 139, 146, 146, 164, 165, 169, 169, 169, 171, 177, 181, 186, 188, 198, 202, 218, 219, 246, 282, 283, 321, 337, 341, 341, 370, 383, 383], "highest_polar_longitudinal_frequency_cm-1": 405}, "structure": {"cell": {"a": 8.663, "b": 4.122, "c": 16.564}, "sites": [["Sr", "4c", 0.0934, 0.25, 0.2178], ["Sr", "4c", 0.2161, 0.25, 0.9516], ["Mg", "4c", 0.1081, 0.25, 0.6247], ["S", "4c", 0.0357, 0.25, 0.4031], ["S", "4c", 0.1648, 0.25, 0.7695], ["S", "4c", 0.3679, 0.25, 0.5723]], "relaxed_in": "r²SCAN", "starting_structure": "a calculated one from the Open Quantum Materials Database"}, "ground_state": {"method": "r²SCAN", "program": "dft", "energy_above_hull_meV_per_atom": 58, "magnetic_order": "none"}, "notes_on_the_results": {"notes": ["Of the 6.80 that the ions add to the mean permittivity, 1.11 comes from the vibration at 183 cm⁻¹ (kinetic energy 82% S and 14% Sr), 0.80 from that at 135 cm⁻¹ (70% S and 29% Sr) and 0.76 from that at 106 cm⁻¹ (70% S and 30% Sr). The lowest vibration that adds 0.1 or more is at 97 cm⁻¹ (85% Sr and 12% S), and adds 0.10. The polar vibrations' mean frequency, weighted by what each adds and taken over inverse squares, is 153 cm⁻¹. That leaves out those under 97 cm⁻¹, which together add only 0.07.", "The lowest optical vibration's kinetic energy is 66% Sr and 27% S, and the highest one's 64% Mg and 34% S.", "The structure's symmetry forbids piezoelectricity."]}, "run_times": {"this_property": ["r²SCAN DFPT Γ-point phonons, permittivity and Born charges with their ground state (24 atoms, 30 k-points, further k-points of its own for the field's response): 4.5 min on 16 vCPUs (Intel Xeon)."]}}